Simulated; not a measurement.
{"formula": "Bi2SnSe4", "space_group": "R-3m", "property": "electronic permittivity and Born charges", "method": {"name": "HSE06 perturbation theory, with the ions held, on the structure from r²SCAN+rVV10", "program": "dft", "known_error": "In our tests of HSE06 on 19 crystals without moments, the electronic permittivity was typically 2% from the measured one, and at worst 35% too low."}, "notes": ["The structure's stability wasn't tested in HSE06.", "The remaining notes are on the crystal's structure and ground state.", "The ground state's two gaps alone don't show whether spin–orbit coupling has inverted the bands.", "Without spin–orbit coupling, the gap in r²SCAN+rVV10 of a compound of Pb, Bi or Po can be far wider than the real one, as it is in PbTe and Bi₂Te₃.", "With spin–orbit coupling a gap in r²SCAN+rVV10 is usually too narrow, unless the bands are inverted, so it needn't be nearer the real one than the gap without."], "caution": "Some of these results are doubtful; see the notes after them.", "values": {"electronic_permittivity": null, "refractive_index": null, "principal_refractive_indices": null, "birefringence": null, "reflectance_below_the_gap": null, "electronic_polarisability_Å3_per_formula_unit": null, "electronic_permittivity_tensor": null, "born_charges_e": null}, "structure": {"cell": {"a": 4.168, "c": 39.7}, "sites": [["Bi", "6c", 0, 0, 0.4265], ["Sn", "3a", 0, 0, 0], ["Se", "6c", 0, 0, 0.1318], ["Se", "6c", 0, 0, 0.2892]], "relaxed_in": "r²SCAN+rVV10", "starting_structure": "a calculated one, made by putting other elements into a structure from the Materials Project or the Crystallography Open Database and relaxing it with the learned potential PET-OMat"}, "ground_state": {"method": "r²SCAN+rVV10", "program": "dft", "energy_above_hull_meV_per_atom": 10, "magnetic_order": "none"}, "notes_on_the_results": {"notes": ["The field's first k-mesh was too coarse, so HSE06's response is from a finer one.", "The numbers that follow are only as calculated, and are too unsure to count as results. The response to a field didn't converge with the k-points of our usual mesh, nor with those of a finer one.", "Electronic permittivity ε∞, with the ions held: 18.90 in the plane of a and b and 12.51 along c, with a mean of 16.77. Well below the gap and above the vibrations, the mean gives a refractive index of 4.095, and the birefringence is 0.810, with the lower index for a field along c.", "Born charges in e, as means over directions: Bi +5.72 (principal values +3.01, +7.08 and +7.08), Sn +4.67 (principal values +3.31, +5.35 and +5.35), Se1 −3.41 (principal values −4.53, −4.53 and −1.15), Se2 −4.65 (principal values −5.22, −5.22 and −3.52).", "Where the gap without exact exchange is narrow or closed, as it is here, HSE06's electronic permittivity can be far off.", "Spin–orbit coupling more than halves the gap in r²SCAN+rVV10, so these values, which leave it out, may be far off."]}, "run_times": {"this_property": ["HSE06 single point (7 atoms, 49 k-points): 12 s on 16 vCPUs (AMD EPYC).", "HSE06 DFPT permittivity and Born charges with their ground state (7 atoms, 49 k-points): 17 min on 16 vCPUs (AMD EPYC).", "HSE06 DFPT permittivity and Born charges with their ground state (7 atoms, 169 k-points): 43 min on 32 vCPUs (AMD EPYC).", "Together these used 27 vCPU-hours."]}}